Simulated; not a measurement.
{"formula": "Rb2UF6", "space_group": "Cmcm", "property": "lattice thermal conductivity", "of": {"temperature_K": 300}, "method": {"name": "harmonic phonons by finite displacements in r²SCAN+U", "program": "Our DFT code for the forces and phonopy 4.13 for the interpolation, with our own scripts for the force constants and sums", "known_error": "In our tests of r²SCAN, 11 of 136 crystals with a measured structure had an imaginary mode, and in 7 crystals whose lowest mode was at 20i to 73i cm⁻¹, VASP's lay within 9 cm⁻¹ of it."}, "notes": ["Its magnetic state has less symmetry than its space group, as has any distortion that comes with it, which can split modes, and where it makes two kinds of one named point, the softer is listed.", "The vibrations are calculated without spin–orbit coupling, which can shift them with such heavy atoms.", "The remaining notes are on the crystal's structure and ground state.", "A real form can lie above another if it is made at high pressure or temperature. DFT can also misrank two forms, as r²SCAN puts rutile above anatase, and hcp Co above bcc.", "The ground state's moments on uranium are the spins alone, without the orbital moments that spin–orbit coupling brings. The real moments on uranium, and their order, may be quite different, or they may vanish.", "In our tests on UO₂, CeO₂ and CeF₃, the gap in r²SCAN+U was about 1 to 3 eV too narrow (against the measured gaps in Chen and Kaltsoyannis, J. Phys. Chem. C 126, 11426, 2022; Lukens et al., Chemical Science, 2023; and Itoh et al., Journal of Luminescence, 2009).", "With spin–orbit coupling a gap in r²SCAN+U is usually too narrow, so it needn't be nearer the real one than the gap without.", "r²SCAN+U can choose the wrong magnetic order, or give one to a crystal that really has none."], "caution": "Some of these results are doubtful; see the notes after them.", "structure": {"cell": {"a": 6.961, "b": 12.165, "c": 7.52}, "sites": [["Rb", "8f", 0, 0.1564, 0.0009], ["U", "4c", 0, 0.4476, 0.25], ["F", "8f", 0, 0.3984, 0.5437], ["F", "8g", 0.1951, 0.2978, 0.25], ["F", "8g", 0.2013, 0.0072, 0.25]], "relaxed_in": "r²SCAN+U (U = 1 eV on uranium)", "starting_structure": "a measured one from the Crystallography Open Database"}, "values": {"conductivity_W_per_m_K": null}, "ground_state": {"method": "r²SCAN+U", "program": "our DFT code", "energy_above_hull_meV_per_atom": 8, "magnetic_order": "ferromagnetic", "kind_of_order_is_decided_in_this_method": false}, "notes_on_the_results": {"notes": ["No conductivity was calculated, since the Boltzmann equation needs every phonon to be real.", "There are imaginary modes at 1 of the 6 wavevectors that were calculated. The lowest calculated mode is 24i cm⁻¹ at Γ. It has 69% of its kinetic energy on F and 30% on Rb. F moves furthest. So the crystal would probably distort at 0 K, unless zero-point motion prevents it. Heat can make such a structure stable, which harmonic phonons can't show.", "Its d or f orbitals are ordered, and how its modes split depends on which of their states the search found.", "The remaining notes are on the crystal's structure and ground state.", "The crystal lies 8 meV per atom above another structure of this formula, one built by analogy with a form of K₂UF₆, in space group Immm.", "The magnetic order is undecided, since the lowest states are too close to rank with confidence.", "An order of the f orbitals shifts atoms by up to 0.02 Å, which is averaged out in the structure that is given."]}, "run_times": {"this_property": ["Our DFT code, r²SCAN+U single point, 135 runs (spin-polarised): from 2.1 min (18 atoms, 128 k-points) to 9.4 min (36 atoms, 64 k-points) on 16 vCPUs (AMD EPYC), summing to 14 h.", "Our DFT code, PBEsol+U single point, 4 runs (18 atoms, spin-polarised): from 13 s (3×3×3 k-mesh, light settings) to 77 s (36 k-points) on 4 vCPUs (AMD EPYC), summing to 2.3 min.", "Our DFT code, PBEsol+U search for the lowest filling of the orbitals, 2 runs (18 atoms, 12 k-points, spin-polarised, light settings): 15 s to 2.8 min each on 4 vCPUs (AMD EPYC).", "Our DFT code, PBEsol+U relaxation, 2 runs (18 atoms, spin-polarised): 63 s (135 k-points, 2 steps) and 92 s (36 k-points, 8 steps) on 16 vCPUs.", "Our DFT code, PBEsol+U single point with band energies, 2 runs (18 atoms, 135 k-points, spin-polarised): 33 s (bands at 30 k-points) and 43 s (bands at 57 k-points) on 16 vCPUs (AMD EPYC).", "Our DFT code, PBEsol+U DFPT permittivity and Born charges with their ground state (18 atoms, 36 k-points, spin-polarised): 3.9 min on 16 vCPUs (AMD EPYC).", "phonopy, phonon spectrum and thermal properties from given force constants (18 atoms): 5 s on 4 vCPUs (AMD EPYC).", "phonopy, phonon density of states from given force constants (18 atoms): 3 s on 4 vCPUs (AMD EPYC).", "Together these used 229 vCPU-hours."]}}